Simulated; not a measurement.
{"subject": "A step of wet etching: the Si–Ge bond of SiH₂(GeH₃)–GeH₃, attacked in water by peracetic acid with HF, as an oxidant, with 3 further water molecules", "context": "The cluster is a free molecule that stands for one site of SiGe, with no lattice to hold it. The etchant is met in mixtures of HF, H₂O₂ and acetic acid. Clusters and etchants are crossed systematically, so this needn't be a workable etch, and one step's rate isn't a film's etch rate.", "cluster_smiles": "[GeH3][SiH2:1][GeH3:2]", "etchant_smiles": "[OH:3][O:4]C(C)=O.F", "numbered_atoms": "1 is the centre, 2 leaves it, and 3 or an atom like it attacks, and parts from 4. Protons on N, O, S and halogens are free to move, so the names are of the starting forms.", "total_charge": 0, "method": {"search": "A learned potential (OrbMol-v2), with a correction for the solvent that we fitted to DFT, searched at random for the complexes, intermediates and saddles, with protons passing directly or by way of the other molecules. It kept only paths on which the named etchant breaks the named bond, though a water may bind the centre too, and which leave the cluster's other bonds whole. So an attack by another of the molecules, on another bond or on a capping group may be faster. Most of that search ran on a quicker network that we taught to copy the potential, which then refined the lowest. All structures are closed shells, so no path by way of radicals, or of the solid's own electrons and holes, was searched.", "structures_and_vibrations": "B3LYP-D4 in PySCF, in a C-PCM continuum of water with SMD's radii (but at least 2 Å for metals), then converged the lowest candidates, followed each saddle downhill to both its ends by relaxations in short steps, and gave the vibrations, by differences of its forces. Its basis is def2-SVP on H to F, and def2-TZVP on heavier atoms without the main groups' f functions, with diffuse functions on N, chalcogens and halogens. Every structure, vibration and energy here is from DFT or beyond. ", "energies": "Final energies are single points by PySCF, in the def2-TZVPD basis with density fitting, in SMD's continuum of water at 25 °C, with SMD18's radii for Br and I and at least 2 Å for each metal. Elements past Kr have def2's scalar-relativistic core potentials, and there is no other relativity, no spin–orbit coupling and no counterpoise correction. The second continuum is C-PCM, with 1.2 times the van der Waals radii (1.32 Å for H, and at least 2.4 Å for metals) and no surface tensions. The values in a vacuum are on the same structures. There most ions with two or more negative charges don't bind their last electrons, which only the basis holds in. CCSD(T) is a composite estimate of its basis limit in a vacuum, with ωB97M-V's solvation energy added: Hartree–Fock in quadruple zeta, MP2's correlation extrapolated from triple and quadruple zeta (both by PySCF), and Psi4's DLPNO-CCSD(T) less its local MP2 in triple zeta, with its normal cut-offs, but for a tight one on pairs and looser ones on triples. The bases are jun-cc-pV(n+d)Z for H, B to F and Al to Cl, cc-pwCVnZ for the d block, and aug-cc-pwCVnZ less its highest diffuse shell for the heavier p block, with core potentials from Cu on. The d block's outer cores and the heavier p block's d shells are correlated, and other cores are frozen. On 14 small reactions of ours, the local approximation was 0.014 eV (0.6% of their mean size) from canonical CCSD(T) on average, and at most 0.04 eV (3%), and bound every complex a little too weakly.", "charges_and_bond_orders": "Charges, Wiberg's bond orders (both in intrinsic atomic orbitals) and frontier levels are ωB97M-V's in SMD. Atoms are numbered by their lines in that point's own structure, and angles are in degrees.", "free_energies": "A free energy adds to each method's energy the zero-point and thermal terms of a rigid rotor and harmonic oscillator, with Grimme's free-rotor entropy for soft modes, at 1 mol/L. Each state is the lowest arrangement that was found for it, with no symmetry number or entropy of conformers, so values are for one bond. Changes of conformer and of hydrogen bonds, the moves of protons away from an intermediate's centre or within the reactants' and products' complexes, and a metal's uptake of water are all taken to be fast.", "barriers_and_rates": "The barrier is the largest rise in free energy along the path, from the separate reactants, their complex, or any intermediate that is reached before that rise's top. B3LYP-D4, with estimated thermal terms, judges which minima off the path are so reached. But where such a minimum seemed deep enough to raise the barrier, and its way in lay within about 30 kJ/mol of that top, ωB97M-V at 25 °C settles it for all methods. Every method's barrier is along the path that is lowest by ωB97M-V, which needn't be its own lowest. Rates are Eyring's, with no tunnelling or recrossing. The continuum is that of pure water at 25 °C at every temperature, which is a rough stand-in for a hot or concentrated bath, and its own entropy is counted in the energy. Bringing molecules together costs a gas's entropy here, so a barrier from the separate reactants probably grows too fast with temperature, by roughly 15 kJ/mol in 100 K, and these rates give no reliable activation energy."}, "known_errors": "These calculations missed their check against measurements, in every method. On 31 measured rates of molecules in water, ωB97M-V's barriers are 13 kJ/mol (17%) off on average, which is over a hundredfold in rate. It orders 49 of 53 clearly different pairs of molecules' rates rightly, but its differences are about as far off as the measured ones are large. Against 19 etch rates of Si, Ge and their compounds, each taken as one site's barrier, it's 27 kJ/mol (30%) off, and orders only 16 of 21 clear pairs rightly, so it doesn't predict selectivities. Its 22 activation energies are 30 kJ/mol (51%) too low on average. No molecule tested an oxidation, fluoride's attack on Si, or any bond of Si or Ge but Si–O, and nothing tested HfO₂, ZrO₂, a low-k film or any III–V compound but AlN. For bonds of Ge, ωB97M-V rightly makes SiGe slower than Si in TMAH, but with a barrier 40 kJ/mol (46%) too high. That of Ge in H₂O₂ is 57 (83%) too high, which wrongly makes it slower than Si there, though it really etches far faster. In our oxidations by peroxides, ωB97M-V is on average 14 kJ/mol (about 12% of the barrier) above CCSD(T) at 100 highest saddles whose O–O is over 1.7 Å, by up to 49, but on average level with it at 292 shorter ones. So a barrier with a long O–O is probably too high, and its choice between two mechanisms with unlike O–O lengths is unreliable. The products' complex is the lowest oxidised form that was found, which may lie further steps beyond the last saddle. In our own tests, three new searches in place of the one, with an earlier and less thorough way of following them up, moved 102 barriers by 4 kJ/mol (6%) on average, 13 of them by over 10, and by at most 26. Converging and vibrating the structures again in a triple-zeta basis on every atom moved 21 smaller cases' barriers by 1.2 kJ/mol (1.4%) on average, and by at most 4. The forces leave out the grid's response. Adding it, on a finer grid, moved 34 structures' free energies by 0.3 kJ/mol on average (0.4% of a typical barrier), and by at most 3.", "separate_reactants": {"about": "The zero of every level is the cluster alone at 1 mol/L, and the etchant together with its waters at 1 mol/L, each in the continuum. That leaves out the coming together of C₂H₄O₃ and HF from a dilute bath, whose free energy is +7 kJ/mol by ωB97M-V at 1 mol/L, from three waters round each.", "cluster": {"centre": "Si2", "centre's_charge": 0.28, "centre's_neighbours": [{"atoms": "Si2–Ge3", "group": "GeH₃, which leaves", "length_ang": 2.39, "bond_order": 1.0, "charge": 0.23}, {"atoms": "Si2–Ge1", "group": "GeH₃", "length_ang": 2.391, "bond_order": 1.0, "charge": 0.23, "angle_from_the_leaving_atom": 111}, {"atoms": "Si2–H7", "group": "H", "length_ang": 1.488, "bond_order": 0.96, "charge": -0.12, "angle_from_the_leaving_atom": 110}, {"atoms": "Si2–H8", "group": "H", "length_ang": 1.488, "bond_order": 0.96, "charge": -0.12, "angle_from_the_leaving_atom": 109}], "highest_filled_eV": -9.557, "lowest_empty_eV": 1.316}, "etchant_with_its_waters": {"molecules": "C₂H₄O₃ + HF + 3 H₂O", "highest_filled_eV": -11.069}}, "mechanism": "oxidation in one step", "lowest_path_found": [{"point": "the reactants' complex", "molecules": "C₂H₄O₃ + Ge₂SiH₈ + HF + 3 H₂O", "free_energy_at_25_C_kJ_per_mol": {"ωB97M-V": 21.1, "PBE0-D3(BJ)": 19.4, "r²SCAN-D4": 24.0, "LC-ωPBE-D3(BJ)": 17.5, "ωB97M-V in C-PCM": 34.7}, "energy_without_thermal_terms_by_ωB97M-V_kJ_per_mol": -28.5, "centre": "Si2", "centre's_charge": 0.28, "centre's_neighbours": [{"atoms": "Si2–Ge3", "group": "GeH₃, which leaves", "length_ang": 2.396, "bond_order": 1.0, "charge": 0.24}, {"atoms": "Si2–Ge1", "group": "GeH₃", "length_ang": 2.391, "bond_order": 1.0, "charge": 0.23, "angle_from_the_leaving_atom": 113}, {"atoms": "Si2–H16", "group": "H", "length_ang": 1.483, "bond_order": 0.96, "charge": -0.12, "angle_from_the_leaving_atom": 111}, {"atoms": "Si2–H17", "group": "H", "length_ang": 1.49, "bond_order": 0.96, "charge": -0.12, "angle_from_the_leaving_atom": 108}]}, {"point": "saddle 1", "what": "Between the two ends of its descents, Si2–O4 forms, Ge3–O4 forms, Si2–Ge3 breaks, O4–O5 breaks, H25 moves from F9 to O8 and H27 moves from O4 to O10.", "unstable_mode_per_cm": "526i", "that_mode_mostly_changes": ["O4–O5", "Ge3–O4", "Si2–O4"], "free_energy_at_25_C_kJ_per_mol": {"ωB97M-V": 118.7, "PBE0-D3(BJ)": 106.4, "r²SCAN-D4": 81.5, "LC-ωPBE-D3(BJ)": 136.2, "ωB97M-V in C-PCM": 129.3}, "energy_without_thermal_terms_by_ωB97M-V_kJ_per_mol": 66.6, "centre": "Si2", "centre's_charge": 0.53, "centre's_neighbours": [{"atoms": "Si2–Ge3", "group": "GeH₃, which leaves", "length_ang": 2.484, "bond_order": 0.76, "charge": 0.18}, {"atoms": "Si2–Ge1", "group": "GeH₃", "length_ang": 2.394, "bond_order": 0.96, "charge": 0.18, "angle_from_the_leaving_atom": 117}, {"atoms": "Si2–O4", "group": "O(O)", "length_ang": 1.857, "bond_order": 0.4, "charge": -0.52, "hydrogen_bonds_accepted": 1, "angle_from_the_leaving_atom": 75}, {"atoms": "Si2–H16", "group": "H", "length_ang": 1.494, "bond_order": 0.9, "charge": -0.17, "angle_from_the_leaving_atom": 128}, {"atoms": "Si2–H17", "group": "H", "length_ang": 1.54, "bond_order": 0.79, "charge": -0.24, "angle_from_the_leaving_atom": 85}], "other_changing_bonds": [{"atoms": "Ge3–O4", "length_ang": 2.682, "bond_order": 0.14}, {"atoms": "O4–O5", "length_ang": 1.615, "bond_order": 0.76}, {"atoms": "O4–H27", "length_ang": 1.556, "bond_order": 0.17}, {"atoms": "O8–H25", "length_ang": 1.456, "bond_order": 0.22}, {"atoms": "F9–H25", "length_ang": 0.996, "bond_order": 0.58}, {"atoms": "O10–H27", "length_ang": 1.024, "bond_order": 0.66}]}, {"point": "the products' complex", "molecules": "Ge₂SiH₈O + C₂H₄O₂ + HF + 3 H₂O", "free_energy_at_25_C_kJ_per_mol": {"ωB97M-V": -406.9, "PBE0-D3(BJ)": -388.8, "r²SCAN-D4": -391.7, "LC-ωPBE-D3(BJ)": -406.0, "ωB97M-V in C-PCM": -396.6}, "energy_without_thermal_terms_by_ωB97M-V_kJ_per_mol": -464.3, "centre": "Si2", "centre's_charge": 0.87, "centre's_neighbours": [{"atoms": "Si2–Ge3", "group": "GeH₃(O), which leaves", "length_ang": 3.165, "bond_order": 0, "charge": 0.81}, {"atoms": "Si2–Ge1", "group": "GeH₃", "length_ang": 2.386, "bond_order": 0.97, "charge": 0.2}, {"atoms": "Si2–O4", "group": "O(Ge)", "length_ang": 1.657, "bond_order": 0.75, "charge": -0.95, "hydrogen_bonds_accepted": 1}, {"atoms": "Si2–H16", "group": "H", "length_ang": 1.487, "bond_order": 0.91, "charge": -0.17}, {"atoms": "Si2–H17", "group": "H", "length_ang": 1.49, "bond_order": 0.9, "charge": -0.17}]}], "barrier": {"at_25_C_kJ_per_mol": {"ωB97M-V": 118.7, "PBE0-D3(BJ)": 106.4, "r²SCAN-D4": 81.5, "LC-ωPBE-D3(BJ)": 136.2, "ωB97M-V in C-PCM": 129.3}, "range_over_the_methods_kJ_per_mol": 54.7, "that_range_as_percent_of_ωB97M-V's_barrier": 46, "by_ωB97M-V_it_runs": "from the separate reactants to saddle 1", "its_parts_by_ωB97M-V_kJ_per_mol": {"energy_in_a_vacuum": 82.3, "the_continuum": -15.7, "zero_point_energy": -0.8, "thermal_enthalpy": 1.6, "minus_T_times_entropy": 51.4}, "the_same_rise_by_the_structures'_B3LYP-D4_kJ_per_mol": 107.6}, "rates": [{"celsius": 25, "barrier_by_ωB97M-V_kJ_per_mol": 118.7, "log10_of_the_rate_per_second_with_1_mol_per_L_of_etchant_with_its_parts_together": {"ωB97M-V": -8.0, "PBE0-D3(BJ)": -5.8, "r²SCAN-D4": -1.5, "LC-ωPBE-D3(BJ)": -11.1, "ωB97M-V in C-PCM": -9.9}}, {"celsius": 80, "barrier_by_ωB97M-V_kJ_per_mol": 128.8, "log10_of_the_rate_per_second_with_1_mol_per_L_of_etchant_with_its_parts_together": {"ωB97M-V": -6.2, "PBE0-D3(BJ)": -4.4, "r²SCAN-D4": -0.7, "LC-ωPBE-D3(BJ)": -8.8, "ωB97M-V in C-PCM": -7.7}}], "another_path": {"mechanism": "oxidation in several steps", "points": ["the reactants' complex", {"point": "held point 1", "what": "No clearly lower saddle was found for this part, in which Si2–O4 forms, while H25 moves from O4 to F9. So B3LYP-D4 held that bond at a series of lengths, and relaxed each structure from its neighbour, starting from an arrangement that the learned potential had searched for. All of that scan lies under a minimum with the bond whole, in another arrangement, so this is that minimum, with the bond held. Any barrier between the two arrangements isn't counted.", "scan's_lengths_ang": [2.04, 2.07, 2.23, 2.39, 2.55], "scan's_B3LYP-D4_energies_above_a_minimum_with_the_bond_whole_kJ_per_mol": [-14.9, -16.8, -26.2, -34.6, -42.5], "free_energy_at_25_C_kJ_per_mol": {"ωB97M-V": 97.1, "PBE0-D3(BJ)": 92.6, "r²SCAN-D4": 85.8, "LC-ωPBE-D3(BJ)": 102.3, "ωB97M-V in C-PCM": 100.6}, "energy_without_thermal_terms_by_ωB97M-V_kJ_per_mol": 50.4, "note": "By ωB97M-V, with the thermal terms, it lies under a neighbouring minimum, and so is no barrier from that side.", "centre": "Si2", "centre's_charge": 0.51, "centre's_neighbours": [{"atoms": "Si2–Ge3", "group": "GeH₃, which leaves", "length_ang": 2.406, "bond_order": 0.94, "charge": 0.18}, {"atoms": "Si2–Ge1", "group": "GeH₃", "length_ang": 2.501, "bond_order": 0.8, "charge": 0.05, "angle_from_the_leaving_atom": 94}, {"atoms": "Si2–O4", "group": "O(O)", "length_ang": 2.018, "bond_order": 0.29, "charge": -0.52, "hydrogen_bonds_accepted": 1, "angle_from_the_leaving_atom": 83}, {"atoms": "Si2–H16", "group": "H", "length_ang": 1.488, "bond_order": 0.92, "charge": -0.16, "angle_from_the_leaving_atom": 120}, {"atoms": "Si2–H17", "group": "H", "length_ang": 1.488, "bond_order": 0.91, "charge": -0.16, "angle_from_the_leaving_atom": 122}]}, {"point": "intermediate 1", "what": "an adduct", "molecules": "Ge₂SiC₂H₁₁O₃⁻ + HF + H₃O⁺ + 2 H₂O", "free_energy_at_25_C_kJ_per_mol": {"ωB97M-V": 97.6, "PBE0-D3(BJ)": 93.2, "r²SCAN-D4": 86.4, "LC-ωPBE-D3(BJ)": 102.9, "ωB97M-V in C-PCM": 101.2}, "energy_without_thermal_terms_by_ωB97M-V_kJ_per_mol": 50.4, "centre": "Si2", "centre's_charge": 0.51, "centre's_neighbours": [{"atoms": "Si2–Ge3", "group": "GeH₃, which leaves", "length_ang": 2.406, "bond_order": 0.94, "charge": 0.18}, {"atoms": "Si2–Ge1", "group": "GeH₃", "length_ang": 2.501, "bond_order": 0.8, "charge": 0.05, "angle_from_the_leaving_atom": 94}, {"atoms": "Si2–O4", "group": "O(O)", "length_ang": 2.016, "bond_order": 0.29, "charge": -0.52, "hydrogen_bonds_accepted": 1, "angle_from_the_leaving_atom": 83}, {"atoms": "Si2–H16", "group": "H", "length_ang": 1.488, "bond_order": 0.92, "charge": -0.16, "angle_from_the_leaving_atom": 120}, {"atoms": "Si2–H17", "group": "H", "length_ang": 1.488, "bond_order": 0.91, "charge": -0.16, "angle_from_the_leaving_atom": 122}]}, {"point": "saddle 2", "what": "Between the two ends of its descents, Ge3–O4 forms, Si2–Ge3 breaks, O4–O5 breaks, H25 moves from F9 to O8, H29 moves from O12 to O11 and H30 moves from O11 to F9.", "unstable_mode_per_cm": "450i", "that_mode_mostly_changes": ["O4–O5", "Ge3–O4"], "free_energy_at_25_C_kJ_per_mol": {"ωB97M-V": 119.2, "PBE0-D3(BJ)": 105.6, "r²SCAN-D4": 79.8, "LC-ωPBE-D3(BJ)": 136.4, "ωB97M-V in C-PCM": 126.1}, "energy_without_thermal_terms_by_ωB97M-V_kJ_per_mol": 74.3, "centre": "Si2", "centre's_charge": 0.6, "centre's_neighbours": [{"atoms": "Si2–Ge3", "group": "GeH₃, which leaves", "length_ang": 2.473, "bond_order": 0.79, "charge": 0.18}, {"atoms": "Si2–Ge1", "group": "GeH₃", "length_ang": 2.506, "bond_order": 0.78, "charge": 0.05, "angle_from_the_leaving_atom": 91}, {"atoms": "Si2–O4", "group": "O(O)", "length_ang": 1.836, "bond_order": 0.42, "charge": -0.53, "hydrogen_bonds_accepted": 1, "angle_from_the_leaving_atom": 75}, {"atoms": "Si2–H16", "group": "H", "length_ang": 1.492, "bond_order": 0.9, "charge": -0.17, "angle_from_the_leaving_atom": 123}, {"atoms": "Si2–H17", "group": "H", "length_ang": 1.492, "bond_order": 0.9, "charge": -0.17, "angle_from_the_leaving_atom": 123}], "other_changing_bonds": [{"atoms": "Ge3–O4", "length_ang": 2.662, "bond_order": 0.13}, {"atoms": "O4–O5", "length_ang": 1.594, "bond_order": 0.78}, {"atoms": "O8–H25", "length_ang": 1.412, "bond_order": 0.25}, {"atoms": "F9–H25", "length_ang": 1.011, "bond_order": 0.56}, {"atoms": "O11–H29", "length_ang": 1.495, "bond_order": 0.21}, {"atoms": "O12–H29", "length_ang": 1.041, "bond_order": 0.62}], "other_imaginary_modes_counted_as_real_per_cm": ["18i"]}, "the products' complex"], "barrier_at_25_C_kJ_per_mol": {"ωB97M-V": 119.2, "PBE0-D3(BJ)": 105.6, "r²SCAN-D4": 86.4, "LC-ωPBE-D3(BJ)": 136.4, "ωB97M-V in C-PCM": 126.1}}, "net_reaction": {"about": "That bond's reaction with the neutral reagent, between separate molecules in the continuum with no explicit water, each at 1 mol/L but for water, which is pure. The path's own products may differ from these, as by taking up water. Against eight measured equilibria, ωB97M-V's net reactions are 28 kJ/mol (109%) too favourable for the four in which HF replaces a borate's OH, and 6 (47%) off on average for the rest.", "smiles": "CC(=O)OO + [GeH3][SiH2][GeH3] >> CC(=O)O + [GeH3][O][SiH2][GeH3]", "free_energy_at_25_C_kJ_per_mol": {"ωB97M-V": -421.6, "PBE0-D3(BJ)": -397.6, "r²SCAN-D4": -401.4, "LC-ωPBE-D3(BJ)": -416.1, "CCSD(T)": -425.1, "ωB97M-V in C-PCM": -416.8}, "energy_without_thermal_terms_by_ωB97M-V_kJ_per_mol": -426.3}, "starts_in_the_search": 7009, "series": ["Si–GeH₃, with H or GeH₃ on the centre, in which what changes is the number of GeH₃ groups on the centre", "Si(GeH₃)–GeH₃, with H or OH on the centre, in which what changes is the number of OH groups on the centre", "Si(GeH₃)–GeH₃, with H or F on the centre, in which what changes is the number of F groups on the centre", "MH₂ with two M′H₃ groups, one of which leaves, in which what changes is the elements M and M′", "SiH₂(GeH₃)–GeH₃ with each etchant"], "structures_ang": {"the separate cluster": ["Ge -1.961 -0.333 0.190", "Si 0.163 0.576 0.803", "Ge 1.845 -0.081 -0.761", "H -2.370 0.162 -1.212", "H -1.897 -1.874 0.157", "H -3.062 0.081 1.189", "H 0.534 0.108 2.167", "H 0.075 2.062 0.844", "H 1.973 -1.617 -0.805", "H 3.225 0.506 -0.394", "H 1.476 0.410 -2.177"], "the reactants' complex": ["Ge -0.018 2.492 -1.429", "Si 0.356 1.981 0.877", "Ge 2.529 1.059 1.286", "O -1.443 -2.350 -1.589", "O -0.341 -1.824 -2.332", "C 0.654 -1.348 -1.551", "C 1.819 -0.915 -2.384", "O 0.592 -1.302 -0.338", "F -3.283 -0.543 1.271", "O -1.312 -1.838 1.581", "O 0.027 -0.970 3.771", "O -3.046 -0.284 -1.407", "H 1.267 3.036 -2.086", "H -1.119 3.565 -1.574", "H -0.467 1.249 -2.221", "H -0.706 1.068 1.365", "H 0.239 3.247 1.653", "H 3.269 0.730 -0.023", "H 3.392 2.075 2.069", "H 2.459 -0.234 2.127", "H -0.706 -1.692 0.816", "H 2.639 -1.632 -2.216", "H 1.572 -0.884 -3.451", "H 2.151 0.072 -2.034", "H -3.197 -0.253 -0.434", "H -2.401 -1.110 1.421", "H -0.817 -1.518 2.383", "H -2.071 -1.553 -1.548", "H 0.897 -0.656 3.472", "H -2.533 0.514 -1.610", "H -0.401 -0.179 4.136"], "saddle 1": ["Ge 0.090 2.913 1.276", "Si -1.467 1.094 1.312", "Ge -0.719 -1.028 2.364", "O -0.725 0.100 -0.070", "O -0.795 0.822 -1.513", "C -1.245 0.047 -2.462", "C -1.438 0.772 -3.766", "O -1.505 -1.155 -2.344", "F -0.867 -2.972 -0.845", "O 1.822 -0.289 -0.196", "O 1.880 -2.803 -0.673", "O 2.782 0.243 2.145", "H 1.100 2.796 2.449", "H -0.602 4.287 1.461", "H 0.941 3.009 -0.013", "H -2.710 1.336 0.521", "H -2.069 1.424 2.691", "H 0.291 -2.027 1.762", "H -0.122 -0.551 3.715", "H -2.003 -1.828 2.700", "H 2.214 -0.098 0.728", "H -2.516 0.769 -3.995", "H -1.074 1.805 -3.722", "H -0.918 0.214 -4.558", "H -1.122 -2.163 -1.367", "H 1.916 -1.294 -0.392", "H 0.815 -0.114 -0.129", "H 2.270 -3.028 -1.532", "H 2.418 1.101 2.424", "H 0.922 -2.993 -0.762", "H 2.435 -0.392 2.793"], "the products' complex": ["Ge 1.257 -1.970 2.328", "Si -0.924 -1.020 2.138", "Ge -2.887 -0.169 -0.193", "O -1.342 -0.840 0.545", "O 1.151 1.551 0.512", "C 0.148 2.214 -0.027", "C -0.619 3.052 0.952", "O -0.124 2.159 -1.227", "F 2.352 -2.339 -1.142", "O 0.207 0.190 -3.109", "O 0.046 -1.945 -1.513", "O 2.811 0.335 -1.092", "H 1.567 -2.170 3.828", "H 2.350 -1.064 1.733", "H 1.328 -3.349 1.642", "H -0.979 0.295 2.830", "H -1.908 -1.912 2.813", "H -3.116 1.199 0.460", "H -3.991 -1.179 0.153", "H -2.580 -0.096 -1.689", "H 0.050 -1.180 -2.157", "H 0.044 3.841 1.343", "H -1.493 3.505 0.471", "H -0.932 2.433 1.805", "H 0.142 0.916 -2.444", "H -0.561 0.311 -3.689", "H 1.303 -2.191 -1.277", "H 2.713 -0.644 -1.104", "H -0.410 -1.592 -0.707", "H 1.713 1.050 -0.171", "H 2.685 0.609 -2.014"], "held point 1": ["Ge -2.623 2.384 2.731", "Si -1.073 1.431 1.016", "Ge -0.085 -0.156 2.529", "O 0.172 0.579 -0.325", "O 0.015 1.194 -1.624", "C -0.568 0.413 -2.522", "C -0.696 1.079 -3.855", "O -0.953 -0.732 -2.298", "F -1.169 -2.194 -0.340", "O 2.769 0.266 -0.288", "O 1.160 -3.331 0.506", "O 3.050 -2.143 -0.699", "H -1.954 3.116 3.940", "H -3.593 1.377 3.432", "H -3.601 3.467 2.165", "H -0.399 2.731 0.753", "H -2.175 1.065 0.085", "H 1.215 -0.863 2.082", "H 0.231 0.561 3.865", "H -1.113 -1.262 2.863", "H 3.124 0.492 0.586", "H -1.756 1.070 -4.148", "H -0.316 2.108 -3.837", "H -0.135 0.485 -4.593", "H -1.025 -1.519 -1.053", "H 1.775 0.429 -0.236", "H 2.936 -1.072 -0.520", "H 0.308 -2.933 0.220", "H 2.972 -2.307 -1.655", "H 1.238 -3.095 1.445", "H 2.269 -2.640 -0.225"], "intermediate 1": ["Ge -2.636 2.369 2.734", "Si -1.074 1.433 1.019", "Ge -0.072 -0.143 2.535", "O 0.178 0.593 -0.319", "O 0.019 1.204 -1.620", "C -0.555 0.418 -2.517", "C -0.676 1.078 -3.855", "O -0.936 -0.729 -2.291", "F -1.176 -2.175 -0.324", "O 2.772 0.253 -0.305", "O 1.148 -3.325 0.519", "O 3.026 -2.156 -0.726", "H -1.978 3.105 3.947", "H -3.599 1.351 3.429", "H -3.623 3.444 2.168", "H -0.413 2.740 0.757", "H -2.172 1.058 0.088", "H 1.228 -0.847 2.085", "H 0.247 0.582 3.865", "H -1.095 -1.251 2.879", "H 3.139 0.474 0.566", "H -1.730 1.037 -4.169", "H -0.326 2.116 -3.832", "H -0.083 0.498 -4.579", "H -1.023 -1.506 -1.041", "H 1.780 0.427 -0.242", "H 2.924 -1.084 -0.543", "H 0.296 -2.923 0.237", "H 2.923 -2.318 -1.681", "H 1.239 -3.076 1.454", "H 2.251 -2.646 -0.236"], "saddle 2": ["Ge 2.716 -2.481 3.746", "Si 1.656 -1.052 1.982", "Ge 1.294 -3.040 0.556", "O 0.850 -0.416 0.460", "O 0.654 1.165 0.430", "C 0.448 1.617 -0.775", "C 0.239 3.103 -0.829", "O 0.421 0.889 -1.777", "F -0.381 1.681 -3.919", "O -1.787 -0.913 0.085", "O -2.977 1.566 -3.043", "O -2.813 1.258 -0.531", "H 3.278 -1.614 4.921", "H 3.940 -3.348 3.316", "H 1.779 -3.505 4.462", "H 2.850 -0.166 1.845", "H 0.624 -0.510 2.914", "H 2.710 -3.574 0.226", "H 0.504 -3.003 -0.773", "H 0.613 -4.099 1.457", "H -2.375 0.310 -0.290", "H 1.004 3.537 -1.490", "H 0.296 3.561 0.166", "H -0.748 3.296 -1.276", "H 0.000 1.386 -3.030", "H -1.867 -1.564 -0.630", "H -0.810 -0.794 0.229", "H -3.442 2.391 -3.260", "H -2.878 1.384 -1.562", "H -2.083 1.655 -3.442", "H -3.715 1.280 -0.168"]}, "run_times": ["search by a learned potential (OrbMol-v2) plus a model of solvation (31 atoms): 815 s on 32 vCPUs (AMD EPYC).", "convergence of saddles, with the descents to their ends, by B3LYP-D4 in C-PCM water, in PySCF, 3 runs (31 atoms): 931 to 3,498 s each on 16 vCPUs (AMD EPYC).", "relaxation of the lowest candidates by B3LYP-D4 in C-PCM water, in PySCF, 5 runs (31 atoms): 152 to 2,133 s each on 16 vCPUs (AMD EPYC, Intel Xeon).", "vibrations by B3LYP-D4 in C-PCM water, in PySCF, 6 runs (31 atoms): 763 to 1,036 s each on 32 vCPUs (AMD EPYC).", "def2-TZVPD single points in PySCF, in four functionals in SMD water, and in ωB97M-V also in C-PCM and a vacuum, 7 runs (31 atoms): 554 to 1,138 s each on 8 vCPUs (AMD EPYC).", "search by a learned potential (OrbMol-v2) plus a model of solvation, 5 runs (11 to 31 atoms): 15 to 1,059 s each on 16 vCPUs (AMD EPYC, Intel Xeon).", "relaxed scan of a bond by B3LYP-D4 in C-PCM water, in PySCF (31 atoms): 374 s on 16 vCPUs (AMD EPYC).", "relaxation of the lowest candidates by B3LYP-D4 in C-PCM water, in PySCF, 6 runs (8 to 20 atoms): 30 to 468 s each on 4 vCPUs (AMD EPYC).", "vibrations by B3LYP-D4 in C-PCM water, in PySCF, 4 runs (8 to 12 atoms): 50 to 320 s each on 4 vCPUs (AMD EPYC).", "vibrations by B3LYP-D4 in C-PCM water, in PySCF, 2 runs (20 atoms): 291 to 301 s each on 16 vCPUs (AMD EPYC).", "def2-TZVPD single points in PySCF, in four functionals in SMD water, and in ωB97M-V also in C-PCM and a vacuum, 6 runs (8 to 20 atoms): 44 to 441 s each on 4 vCPUs (AMD EPYC, Intel Xeon).", "search by a learned potential (OrbMol-v2) plus a model of solvation, 2 runs (8 to 9 atoms): 22 to 279 s each on 4 vCPUs (AMD EPYC)."]}